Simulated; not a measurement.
{"formula": "BaSm2PdO5", "space_group": "P4/mbm", "property": "electronic permittivity and Born charges", "method": {"name": "HSE06 perturbation theory, with the ions held, on the structure from r²SCAN", "program": "our DFT code", "known_error": "In our tests of HSE06 on 19 crystals without moments, the electronic permittivity was typically 2% from the measured one, and at worst 35% too low, but no tested crystal had 4f in the core."}, "notes": ["The indices and the reflectance, at normal incidence, hold well below the gap and above the vibrations, and the polarisability is by Clausius and Mossotti's relation. A single permittivity is a mean over directions, and the single index and the reflectance follow from the mean electronic permittivity. The principal indices are listed lowest first, and the birefringence is their spread.", "Tensors have x along a and y in the plane of a and b, and a Born tensor is that of the atom at its site's listed position, with a row for each direction of the field. An element's sites are numbered in the structure's order.", "The structure's stability wasn't tested in HSE06.", "The remaining notes are on the crystal's structure and ground state.", "Sm is calculated as trivalent, with its 4f electrons held in the core, so their moment and levels are left out. Its PAW file is pslibrary's, regenerated with an added f projector that was set by agreement with VASP.", "Sm's empty 4f level may really lie below the conduction band, and narrow the gap.", "The gap in r²SCAN is usually too narrow, unless a real 4f level lies inside it."], "values": {"electronic_permittivity": 4.72, "refractive_index": 2.17, "principal_refractive_indices": [2.143, 2.143, 2.233], "birefringence": 0.09, "reflectance_below_the_gap": 0.137, "electronic_polarisability_Å3_per_formula_unit": 17.3, "electronic_permittivity_tensor": [[4.59, 0, 0], [0, 4.59, 0], [0, 0, 4.98]], "born_charges_e": [{"site": "Ba", "mean": 2.83, "tensor": [[2.86, -0.07, 0], [0.07, 2.86, 0], [0, 0, 2.77]]}, {"site": "Sm", "mean": 4.17, "tensor": [[4.22, 0.48, 0], [0.48, 4.22, 0], [0, 0, 4.08]]}, {"site": "Pd", "mean": 1.2, "tensor": [[0.47, -1.03, 0], [-1.03, 0.47, 0], [0, 0, 2.66]]}, {"site": "O1", "mean": -2.68, "tensor": [[-2.93, 0.3, 0], [-0.3, -2.93, 0], [0, 0, -2.16]]}, {"site": "O2", "mean": -2.43, "tensor": [[-2.21, -0.33, 0.45], [-0.33, -2.21, 0.45], [0.62, 0.62, -2.86]]}]}, "structure": {"cell": {"a": 6.665, "c": 5.894}, "sites": [["Ba", "2a", 0, 0, 0], ["Sm", "4h", 0.1727, 0.6727, 0.5], ["Pd", "2d", 0, 0.5, 0], ["O", "2b", 0, 0, 0.5], ["O", "8k", 0.3592, 0.8592, 0.2534]], "relaxed_in": "r²SCAN", "starting_structure": "a measured one from the Crystallography Open Database"}, "ground_state": {"method": "r²SCAN", "program": "our DFT code", "energy_above_hull_meV_per_atom": 0, "magnetic_order_without_4f_moments": "none"}, "run_times": {"this_property": ["Our DFT code, HSE06 single point (18 atoms, 3×3×3 k-mesh): 60 s on 16 vCPUs (Intel Xeon).", "Our DFT code, HSE06 DFPT permittivity and Born charges with their ground state (18 atoms, 3×3×3 k-mesh): 3.1 min on 16 vCPUs (Intel Xeon).", "Together these used 65 vCPU-minutes."]}}